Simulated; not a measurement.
{"stack_from_the_bottom_up": "W(110) | about 7.5 N atoms per nm² | W(110)", "subject": "The electrical resistance and the adhesion of a join that holds foreign atoms, such as an etch, a precursor or the air leaves, as at the floor of a via in a chip's wiring.", "series": ["Conductors on both sides of about 7.5 N atoms per nm² (what changes is the conductor)", "W(110) | about 7.5 N atoms per nm² | another conductor (what changes is that conductor, and with it the match of the lattices)", "N between two crystals of W(110) (what changes is its amount)", "About 7.5 foreign atoms per nm² between two crystals of W(110) (what changes is their element)"], "method": {"structure": "Plane-wave PAW r²SCAN in our DFT code, at 0 K, with a smooth cutoff centred on 510 eV and no spin–orbit coupling. The slab has 84 atoms and 57 Å², with vacuum beyond it and a dipole correction. Its crystals share one plane lattice, at which each bulk was relaxed along the normal. Each lead's outer planes keep that bulk's spacing, and the upper ones move as one block. The rest was relaxed with 14 k-points in the plane and 0.2 eV of Gaussian smearing, without spin.", "search": "The learned potentials PET-MAD-XS and PET-MAD proposed forms, in 720 relaxations and short anneals. Those varied each crystal's translation and twin, the foreign atoms' places, and the number of each lead's atoms at its face (by whole formula units), which come from or go to its bulk. 4 of 4 independent searches ended within 0.01 J/m² of PET-MAD's lowest. r²SCAN relaxed 13 forms, and the lowest that kept both leads' crystals whole is given. The faces, their orientation and the repeat were chosen, and the foreign atoms were kept at the join and from forming a gas's molecules, so their loss wasn't tried.", "resistance": "Landauer transmission at zero bias between two semi-infinite perfect crystals, from plane-wave PAW DFT in our DFT code, in r²SCAN, PBEsol, LAK (the meta-GGA of Lebeda, Aschebrock and Kümmel) and PBEsol+SOC (with spin–orbit coupling), all on one structure. The junction's potential comes from a slab of 164 atoms, with about 15 Å or more of each crystal, k-points that span 38 Å or more, a Gaussian smearing of 0.1 eV and no search for lower electronic states. Each crystal's potential comes from a bulk run of its own. The plane waves fade out smoothly around 510 eV in r²SCAN, 480 eV in PBEsol, 570 eV in LAK and 480 eV in PBEsol+SOC. The conductance per area, G, is averaged over the electrons' energies at 300 K, with the atoms at rest, and is summed over 100 inequivalent k-points in r²SCAN, on a fixed mesh of 14×14. With G₁ and G₂ the perfect crystals' ballistic conductances, the specific resistance is 1/G − (1/G₁ + 1/G₂)/2, a formula that takes the arriving electrons' directions to be randomised. 1 fΩ m² is 10⁻¹⁵ Ω m².", "adhesion": "The work of separation is the least that was found for a cut at the join, with the foreign atoms free to take any place on either face, so a fast crack may need more. The leads' atoms only relax after each such move, though that can rebuild a face. None comes from or goes to the bulk on parting, so the faces keep any vacancies of the join. The potentials relaxed 874 partings, and r²SCAN their best 6. Those came from two independent searches, whose works agreed within 0.01 J/m². They tried other places for the foreign atoms only in cuts that ran among them or within about a plane of the nearest, though then from any depth, and only relaxed the other cuts. Each half keeps the stack's plane lattice, and was shaken and relaxed by r²SCAN, with no other search for reconstructions. The energies are single points with 30 k-points and 0.15 eV of smearing, extrapolated to none, each with a search for lower electronic states, which tries other magnetic orders in r²SCAN only. PBEsol and RPBE use r²SCAN's structures, scaled evenly to their own mean volume of the two leads."}, "checks_and_errors": {"resistance": "This method missed its lab check. On sharp joins of 27 pairs of elemental metals, the main method differed from the resistances measured in cold, mostly sputtered multilayers by a factor of 1.8 on average, with 16 too high, and several off by over threefold. A magnet counted by a quarter of the sum of its two spins' resistances. Without the 4 pairs that mix most in those samples the mean factor was 1.6. Where two pairs' measurements differ by over 75%, it ordered them rightly 83% of the time. Through a layer of h-BN it was many orders of magnitude under the one measurement, whose transferred sheet may not have been in clean contact. We found no usable measurement for a conducting liner, a residue or a compound's join. As a second code, SIESTA with TBtrans repeated 88 of our smaller junctions in PBEsol, on the same structures and by the same formula. Of those, 53 had a liner or residue, and 81 were drawn at random. It gave no result on 2 more. It hadn't finished 2 more. Our DFT code's whole resistance differed from SIESTA's by a median 1.9%, and by at most 17%.", "adhesion": "Works of adhesion missed our lab check, on 12 similar pairs, nearly all with Cu. Clean cells at 0 K differed from the measurements, most of which were made hot, by 99% of their size on average (10 too high).", "our_tests_of_these_stacks": "In 12 stacks, longer leads with refined k-points moved the resistance by under 4%, but by 9% through graphene. In eight, denser k-points moved the work by under 1%. The structure is far less sure. Nearly tied forms have differed twofold in resistance. In ten such joins a repeat of 1.6 to 2 times the area, with nearly the same amount, changed the resistance by a median 11% and by up to 33%. It changed the work by a median 11% and by up to 43%, except that the weakest join's doubled. Those changes include any misses of the searches. In 12 drawn at random, a search of twice the effort from another seed ended over 0.01 J/m² lower twice and higher twice, by up to 0.09 J/m² (about 4% of a typical work). ", "limits": "A join with foreign atoms is in the lowest form that was found with the conductors' faces free to rearrange, and not as a process would leave it. Leads of one conductor are aligned or twinned, so their clean join has no ordinary grain boundary and little or no resistance, whereas two conductors' has its own. The repeat is too small for wide islands. Semilocal functionals can make an oxide or a halide conduct too well."}, "layers_in_r²SCAN": {"lower W": {"crystal": "bcc", "surface_cells": 8, "principal_strains_in_the_plane_percent": [0.0, 0.0], "strain_along_the_normal_percent": 0.0}, "N": {"atoms": {"N": 4}, "atoms_per_nm2": 7.0, "range_of_their_heights_A": 0.05}, "upper W": {"crystal": "bcc", "surface_cells": 8, "principal_strains_in_the_plane_percent": [0.0, 0.0], "strain_along_the_normal_percent": 0.0, "least_angle_between_its_closest_rows_and_those_of_the_crystal_below_deg": 0}, "the_conductor's_atoms_at_the_join_beyond_two_perfect_faces": 0}, "resistance": {"by_method": {"r²SCAN": {"conductance_per_fOhm_m2": 0.4307, "perfect_crystal's_ballistic_conductance_per_fOhm_m2": 0.801, "percent_of_channels_reflected": 46.2, "change_in_the_resistance_on_every_other_k_point_percent": -4.2}, "PBEsol": {"conductance_per_fOhm_m2": 0.4665, "perfect_crystal's_ballistic_conductance_per_fOhm_m2": 0.89, "percent_of_channels_reflected": 47.6, "change_in_the_resistance_on_every_other_k_point_percent": 0.3}, "LAK": {"conductance_per_fOhm_m2": 0.3974, "perfect_crystal's_ballistic_conductance_per_fOhm_m2": 0.697, "percent_of_channels_reflected": 42.9, "change_in_the_resistance_on_every_other_k_point_percent": 3.4}, "PBEsol+SOC": {"conductance_per_fOhm_m2": 0.3839, "perfect_crystal's_ballistic_conductance_per_fOhm_m2": 0.746, "percent_of_channels_reflected": 48.6, "change_in_the_resistance_on_every_other_k_point_percent": -3.0}}, "range_across_methods_as_percent_of_their_mean": 22.1, "what_it_adds_to_a_via_of_10_by_10_nm_in_r²SCAN_ohm": 10.7}, "adhesion": {"the weakest cut": {"work_of_separation_J_m2": {"r²SCAN": 4.25, "PBEsol": 4.57, "RPBE": 3.45}, "N_atoms_on_each_half": {"lower": 2, "upper": 2}, "outer_layers_of_each_relaxed_half_ending_at_its_face": {"lower": "8 W / 8 W / 2 N", "upper": "8 W / 8 W / 2 N"}, "work_functions_of_the_parted_faces_in_r²SCAN_eV": {"lower half": 4.86, "upper half": 4.86}}}, "other_low_forms": [{"r²SCAN_energy_over_the_given_form_J_m2": 0.033, "r²SCAN_specific_resistance_fOhm_m2": 1.11}, {"r²SCAN_energy_over_the_given_form_J_m2": 0.04, "r²SCAN_specific_resistance_fOhm_m2": 1.31}], "with_copper_for_comparison": {"Cu(111) | about 7.5 N atoms per nm² | Cu(111)": {"specific_resistance_fOhm_m2": {"r²SCAN": 1.45, "PBEsol": 1.42, "LAK": 1.49}, "work_of_separation_J_m2": {"r²SCAN": 2.31, "PBEsol": 2.48, "RPBE": 1.54}, "notes": ["On parting, 9 Cu of the leads moved by over 1 Å (up to 2.1), and the work includes whatever that rebuilding gains."]}}, "bonds_and_charges_in_r²SCAN": {"N": {"its_atoms": {"N": {"atoms": 4, "mean_bader_charge_e": -1.62}}, "their_neighbours": {"N-N": {"shortest_A": 2.66}, "N-W": {"shortest_A": 2.06, "within_2.59_A": {"for_each_atom": 6.0, "mean_A": 2.14}}}, "the_leads'_atoms_that_it_touches_beyond_that_range": {"W": {"atoms": 14, "mean_bader_charge_e": 0.41}}}, "the leads' deeper relaxed planes": {"lower W": {"W": {"atoms": 16, "mean_bader_charge_e": 0.03}}, "upper W": {"W": {"atoms": 16, "mean_bader_charge_e": 0.03}}}, "net_bader_charge_e_per_nm2": {"N": -11.4}}, "notes": ["From the bottom up, the repeat's layers of atoms around the N are 8 W / 8 W / 4 N / 8 W / 8 W, with 2.3, 1.3, 1.3 and 2.3 Å between their mean heights. The plane there that the fewest bonds between the leads' atoms cross has 50% as many as in the lower crystal, counting a bond as fading from 2.83 to 3.16 Å."], "structure": {"about": "The relaxed slab. Its first 16 atoms and its next 16 are perfect crystal, which the lower and the upper lead continue.", "cell_A": [[7.7624, 0.0, 0.0], [2.5875, 7.3185, 0.0], [0.0, 0.0, 34.0]], "atoms_A": [["W", 5.175, 3.659, 8.741], ["W", 5.175, 6.404, 8.741], ["W", 2.587, 1.83, 8.741], ["W", 2.587, 4.574, 8.741], ["W", 0.0, 0.0, 8.741], ["W", 7.762, 2.744, 8.741], ["W", 7.762, 5.489, 8.741], ["W", 5.175, 0.915, 8.741], ["W", 6.469, 4.574, 6.5], ["W", 3.881, 0.0, 6.5], ["W", 3.881, 2.744, 6.5], ["W", 3.881, 5.489, 6.5], ["W", 1.294, 0.915, 6.5], ["W", 1.294, 3.659, 6.5], ["W", 9.056, 6.404, 6.5], ["W", 6.469, 1.83, 6.5], ["W", 6.897, 3.966, 24.784], ["W", 6.897, 6.71, 24.784], ["W", 4.31, 2.136, 24.784], ["W", 4.31, 4.88, 24.784], ["W", 1.722, 0.306, 24.784], ["W", 1.722, 3.051, 24.784], ["W", 9.485, 5.795, 24.784], ["W", 6.897, 1.221, 24.784], ["W", 5.604, 3.051, 27.024], ["W", 5.604, 5.795, 27.024], ["W", 3.016, 1.221, 27.024], ["W", 3.016, 3.966, 27.024], ["W", 3.016, 6.71, 27.024], ["W", 8.191, 2.136, 27.024], ["W", 8.191, 4.88, 27.024], ["W", 5.604, 0.306, 27.024], ["W", 1.287, 0.946, 15.371], ["W", 1.316, 3.72, 15.38], ["W", 9.056, 6.445, 15.387], ["W", 6.434, 1.836, 15.385], ["W", 6.554, 4.442, 15.562], ["W", 6.491, 7.152, 15.58], ["W", 3.917, 2.587, 15.565], ["W", 3.998, 5.34, 15.596], ["W", 2.606, 1.812, 13.225], ["W", 2.618, 4.564, 13.231], ["W", 2.602, 7.301, 13.21], ["W", 7.76, 2.752, 13.193], ["W", 7.756, 5.486, 13.214], ["W", 5.157, 0.901, 13.216], ["W", 5.173, 3.644, 13.249], ["W", 5.187, 6.374, 13.273], ["W", 3.887, 2.747, 10.991], ["W", 3.89, 5.487, 10.99], ["W", 1.301, 0.912, 10.98], ["W", 1.298, 3.658, 10.979], ["W", 9.056, 6.397, 10.986], ["W", 6.467, 1.827, 10.984], ["W", 6.464, 4.575, 10.99], ["W", 3.879, -0.002, 10.986], ["W", 3.025, 6.676, 18.154], ["W", 8.076, 2.282, 17.929], ["W", 8.157, 5.035, 17.96], ["W", 5.584, 0.47, 17.945], ["W", 5.521, 3.18, 17.963], ["W", 5.64, 5.786, 18.14], ["W", 3.019, 1.177, 18.138], ["W", 2.997, 3.902, 18.145], ["W", 9.469, 5.81, 20.3], ["W", 6.887, 1.248, 20.252], ["W", 6.901, 3.978, 20.276], ["W", 6.917, 6.721, 20.309], ["W", 4.318, 2.136, 20.311], ["W", 4.314, 4.871, 20.332], ["W", 1.71, 0.321, 20.315], ["W", 1.694, 3.058, 20.294], ["W", 8.186, 4.876, 22.534], ["W", 5.607, 0.307, 22.539], ["W", 5.61, 3.048, 22.535], ["W", 5.606, 5.796, 22.541], ["W", 3.018, 1.227, 22.538], ["W", 3.013, 3.966, 22.546], ["W", 3.01, 6.712, 22.544], ["W", 8.183, 2.137, 22.534], ["N", 2.191, 5.19, 16.753], ["N", 7.378, 0.607, 16.736], ["N", 4.697, 7.014, 16.789], ["N", 2.121, 2.432, 16.772]]}, "run_times": ["r²SCAN relaxation of a bulk crystal, in our DFT code (1 atoms): 4 s on 8 vCPUs (AMD EPYC).", "r²SCAN relaxation of the bulk crystals on their common plane lattice, in our DFT code (1 atoms): 9 s on 16 vCPUs (AMD EPYC).", "search for the stack's forms with the learned potentials PET-MAD-XS and PET-MAD, 4 runs (84 atoms): 800 to 1,031 s each on 16 vCPUs (AMD EPYC).", "r²SCAN relaxation of the stack, in our DFT code, 13 runs (82 to 84 atoms): 18 to 31 s each on one H200.", "r²SCAN single point of a strained bulk crystal, in our DFT code (1 atoms): 14 s on 16 vCPUs (AMD EPYC).", "r²SCAN single point, in our DFT code, 5 runs (42 to 84 atoms): 21 to 47 s each on one H200.", "search for the weakest cut with the learned potentials PET-MAD-XS and PET-MAD, 2 runs (84 atoms): 129 to 166 s each on 16 vCPUs (AMD EPYC, Intel Xeon).", "r²SCAN relaxation of one of the parted halves, in our DFT code, 12 runs (41 to 43 atoms): 77 to 140 s each on 16 vCPUs (AMD EPYC).", "PBEsol relaxation of a bulk crystal, in our DFT code (1 atoms): 8 s on 16 vCPUs (AMD EPYC).", "PBEsol single point, in our DFT code, 3 runs (42 to 84 atoms): 16 to 24 s each on one H200.", "RPBE relaxation of a bulk crystal, in our DFT code (1 atoms): 7 s on 16 vCPUs (AMD EPYC).", "RPBE single point, in our DFT code, 3 runs (42 to 84 atoms): 15 to 26 s each on one H200.", "r²SCAN transmission in our DFT code, 3 runs (164 atoms): 83 to 85 s each on one H200.", "PBEsol transmission in our DFT code (164 atoms): 70 s on one H200.", "LAK transmission in our DFT code (164 atoms): 91 s on one H200.", "PBEsol+SOC transmission in our DFT code (164 atoms): 349 s on one H200."]}